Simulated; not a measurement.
{"material": "amorphous Ho₀.₉Si₀.₁O₁.₅₅ on GaN", "family": "amorphous insulators on GaN and silicon carbide", "design": {"channel": "GaN", "host": "Ho", "guest": "Si", "share": 0.1, "nitrogen": 0}, "what": "one cell of amorphous Ho₀.₉Si₀.₁O₁.₅₅", "formula": "Ho36O62Si4", "method": "Quenched from the melt with the learned potential PET-MAD, which also gave the vibrations, and relaxed with its cell in r²SCAN (our DFT code). The gap with vibrations is from one snapshot, so its difference from the gap at rest is noisy. A gap is at Γ. It passes over one filled level for every 20 anions, and up to as many empty ones that are spread over fewer than ten atoms. The optical permittivity is from r²SCAN in VASP.", "check_against_measurements": {"summary": "Barriers for holes were compared with 18 photoemission values from three groups, mostly of simple oxides on GaN. A change of insulator within one group's values was 0.63 eV off, against 1.03 eV for predicting no change, but among the metal oxides alone it was hardly better than predicting no change. Barriers for electrons failed the same check (1.6 eV off, no better than no change), and oxynitrides, the interface's own dipole and the other properties are unchecked.", "properties": {"barrier for holes": {"bar": "missed, with an error in a change of 0.63 eV, where 0.5 was allowed and predicting no change gives 1.03", "least_change_taken_as_resolved": "0.65 eV"}}, "failed": {"barrier for electrons": "an error in a change of 1.63 eV, against a bar of 0.50 and 1.60 for predicting no change"}}, "known_limit": "Against 12 measured cases on GaN and SiC, ten of this method's conduction edges were within about 0.8 eV, as often high as low. MgO's was about 3 eV too low, and that of an oxide of Al and Ti 1.5 eV too high. So a change in the barrier for electrons between insulators was no better than predicting none. Where our DFT code holds a lanthanide's 4f shell in the core, it uses pslibrary's PAW files with an added f projector. That projector was set by agreement with VASP, so a repeat in VASP isn't wholly independent.", "caveats": ["The learned potential treated Ho as Y. DFT has Ho with its 4f shell in the core, so the edges leave out any 4f levels.", "By our own rule, a cell is partly crystallised if its cations' strongest Bragg peak is over half a perfect crystal's. Glassy ones have 0.15 to 0.4 of it, and some lie between.", "The hybrid's gaps of these glasses can miss those of real films by about 2 eV either way. Silica's is 9.9 eV against a measured 8.9 (Afanas'ev and Stesmans, 2000), and MgO's barriers on GaN are 2.3 eV for holes and 0.1 for electrons, against a measured 1.2 and 2.8 (Supardan and colleagues, 2019)."], "quench_ps": 14.1, "partly_crystallised": false, "density_g_cm3": 8.28, "optical_permittivity_zz": 3.74, "gap_ev": {"r2scan": 4.265, "hse06": 5.262, "dielectric_dependent_pbe0": 6.159, "dielectric_dependent_pbe0_with_vibrations": 5.898}, "cations": {"Ho": {"anions_around": 6.583, "median_bond_angstrom": 2.297}, "Si": {"anions_around": 4.0, "median_bond_angstrom": 1.636}}, "largest_force_left_ev_angstrom": 0.028, "structure_from_learned_potential": {"lattice_angstrom": [[11.39, 0.0, 0.0], [0.0, 11.39, 0.0], [0.0, 0.0, 11.39]], "sites_fractional": [["O", 0.6224, 0.1053, 0.5826], ["O", 0.9095, 0.0322, 0.7685], ["Si", 0.5945, 0.1776, 0.9139], ["O", 0.3828, 0.7736, 0.9933], ["Ho", 0.6701, 0.2941, 0.4285], ["Ho", 0.9579, 0.6396, 0.9052], ["O", 0.7796, 0.9131, 0.0943], ["Ho", 0.1395, 0.2099, 0.6102], ["O", 0.8094, 0.4916, 0.164], ["O", 0.5271, 0.5414, 0.7879], ["Ho", 0.2269, 0.8903, 0.0488], ["O", 0.6332, 0.93, 0.2982], ["Ho", 0.8927, 0.2118, 0.839], ["O", 0.0336, 0.3794, 0.2614], ["O", 0.5871, 0.1873, 0.0566], ["Ho", 0.4817, 0.2048, 0.672], ["Ho", 0.9482, 0.2184, 0.3598], ["Ho", 0.1092, 0.9284, 0.4941], ["O", 0.5608, 0.4989, 0.0739], ["Ho", 0.9176, 0.5458, 0.3155], ["O", 0.2833, 0.5294, 0.9206], ["Ho", 0.7128, 0.4561, 0.8261], ["Ho", 0.6295, 0.7108, 0.7265], ["Ho", 0.4547, 0.8567, 0.2255], ["O", 0.555, 0.345, 0.5734], ["O", 0.8146, 0.3344, 0.7203], ["O", 0.9293, 0.912, 0.5124], ["O", 0.5711, 0.1729, 0.2897], ["O", 0.4733, 0.8552, 0.4274], ["O", 0.1007, 0.7868, 0.6416], ["Ho", 0.6728, 0.3514, 0.1413], ["O", 0.5429, 0.6511, 0.5469], ["O", 0.1523, 0.1224, 0.4204], ["Ho", 0.4477, 0.4935, 0.6007], ["O", 0.4361, 0.8086, 0.7334], ["O", 0.0581, 0.472, 0.9731], ["O", 0.9852, 0.1796, 0.0147], ["O", 0.9565, 0.1964, 0.5576], ["O", 0.3539, 0.031, 0.3152], ["O", 0.3661, 0.142, 0.5153], ["Ho", 0.2551, 0.1635, 0.8912], ["Ho", 0.707, 0.6415, 0.1115], ["Ho", 0.8196, 0.0499, 0.5817], ["Ho", 0.3878, 0.7604, 0.5576], ["O", 0.7824, 0.5856, 0.6867], ["O", 0.3091, 0.2527, 0.3116], ["O", 0.8419, 0.3888, 0.4261], ["Ho", 0.9289, 0.8377, 0.1885], ["O", 0.4814, 0.1071, 0.8527], ["Ho", 0.4586, 0.5341, 0.2632], ["Ho", 0.1761, 0.5892, 0.08], ["O", 0.988, 0.6774, 0.1034], ["O", 0.6406, 0.8452, 0.8652], ["O", 0.7152, 0.1103, 0.8824], ["O", 0.1445, 0.7429, 0.927], ["O", 0.2965, 0.4806, 0.1781], ["O", 0.1208, 0.6086, 0.3122], ["O", 0.807, 0.712, 0.2861], ["Ho", 0.1614, 0.4324, 0.8058], ["Ho", 0.3071, 0.6974, 0.8355], ["O", 0.3156, 0.2994, 0.7408], ["O", 0.7689, 0.6144, 0.9344], ["O", 0.0905, 0.2514, 0.8007], ["Ho", 0.0782, 0.9144, 0.7901], ["O", 0.276, 0.7506, 0.2082], ["O", 0.257, 0.9689, 0.8777], ["Si", 0.0392, 0.0721, 0.0905], ["O", 0.024, 0.9445, 0.0201], ["Ho", 0.2087, 0.4162, 0.3393], ["Ho", 0.9106, 0.4391, 0.5992], ["O", 0.2275, 0.7617, 0.4463], ["Si", 0.2919, 0.1359, 0.3912], ["O", 0.3471, 0.524, 0.4303], ["O", 0.8181, 0.2492, 0.2077], ["O", 0.0357, 0.5487, 0.7275], ["O", 0.5969, 0.4185, 0.3073], ["Ho", 0.1401, 0.6042, 0.5548], ["O", 0.3519, 0.2702, 0.0084], ["O", 0.9678, 0.0561, 0.2146], ["Ho", 0.9435, 0.3591, 0.0871], ["O", 0.9131, 0.7988, 0.8111], ["Ho", 0.8968, 0.7455, 0.6215], ["O", 0.4194, 0.9836, 0.0855], ["O", 0.9526, 0.609, 0.4968], ["O", 0.7199, 0.8234, 0.5864], ["O", 0.7966, 0.3438, 0.9652], ["O", 0.5573, 0.6961, 0.2407], ["Ho", 0.735, 0.0713, 0.2115], ["Ho", 0.4408, 0.4294, 0.942], ["Ho", 0.5352, 0.0393, 0.4278], ["Ho", 0.4088, 0.1618, 0.1588], ["O", 0.121, 0.4035, 0.5328], ["Ho", 0.8005, 0.9301, 0.9046], ["O", 0.1829, 0.0877, 0.092], ["O", 0.1553, 0.0272, 0.6532], ["O", 0.0901, 0.8486, 0.2973], ["O", 0.5744, 0.3049, 0.8496], ["Si", 0.1792, 0.7396, 0.3132], ["Ho", 0.6585, 0.7649, 0.4091], ["O", 0.7843, 0.1186, 0.4002], ["Ho", 0.4698, 0.9167, 0.8976], ["O", 0.2941, 0.5981, 0.6674]]}, "structure_after_r2scan": {"lattice_angstrom": [[11.32, 0.172, -0.055], [0.172, 11.47, -0.282], [-0.055, -0.282, 10.886]], "sites_fractional": [["O", 0.6229, 0.1183, 0.5912], ["O", 0.9062, 0.0143, 0.7453], ["Si", 0.6105, 0.1988, 0.9306], ["O", 0.4032, 0.8071, 0.0213], ["Ho", 0.6738, 0.2918, 0.4912], ["Ho", 0.925, 0.6078, 0.8943], ["O", 0.7866, 0.9133, 0.1007], ["Ho", 0.1446, 0.1974, 0.6075], ["O", 0.8006, 0.4783, 0.1533], ["O", 0.5225, 0.5733, 0.7804], ["Ho", 0.2185, 0.8755, 0.059], ["O", 0.6513, 0.9362, 0.3215], ["Ho", 0.885, 0.213, 0.7773], ["O", 0.0308, 0.3771, 0.2412], ["O", 0.5821, 0.2375, 0.0746], ["Ho", 0.465, 0.2101, 0.6955], ["Ho", 0.9368, 0.2169, 0.3497], ["Ho", 0.1006, 0.9237, 0.4831], ["O", 0.5576, 0.4918, 0.1171], ["Ho", 0.9269, 0.5489, 0.2902], ["O", 0.2957, 0.5124, 0.9188], ["Ho", 0.6885, 0.4537, 0.7915], ["Ho", 0.6402, 0.7238, 0.7415], ["Ho", 0.4692, 0.8634, 0.2158], ["O", 0.5398, 0.3558, 0.6232], ["O", 0.7813, 0.3303, 0.6577], ["O", 0.9214, 0.8912, 0.4486], ["O", 0.5672, 0.1931, 0.3106], ["O", 0.4717, 0.8691, 0.4326], ["O", 0.0836, 0.7864, 0.6265], ["Ho", 0.6681, 0.3634, 0.2217], ["O", 0.541, 0.6742, 0.5422], ["O", 0.1475, 0.1035, 0.4116], ["Ho", 0.4582, 0.514, 0.5764], ["O", 0.4477, 0.8155, 0.7522], ["O", 0.062, 0.4635, 0.9688], ["O", 0.0068, 0.1678, 0.9982], ["O", 0.9528, 0.1786, 0.5627], ["O", 0.3587, 0.0266, 0.2985], ["O", 0.356, 0.1359, 0.5181], ["Ho", 0.203, 0.1577, 0.9134], ["Ho", 0.6991, 0.6317, 0.1111], ["Ho", 0.8124, 0.0211, 0.5557], ["Ho", 0.3856, 0.7857, 0.5712], ["O", 0.7904, 0.5845, 0.6758], ["O", 0.2994, 0.2429, 0.3131], ["O", 0.8283, 0.3837, 0.4061], ["Ho", 0.917, 0.836, 0.2133], ["O", 0.5118, 0.1156, 0.8626], ["Ho", 0.4462, 0.5597, 0.277], ["Ho", 0.1667, 0.582, 0.0714], ["O", 0.9644, 0.6641, 0.099], ["O", 0.65, 0.87, 0.8693], ["O", 0.7411, 0.1401, 0.9121], ["O", 0.176, 0.7274, 0.94], ["O", 0.3105, 0.4673, 0.1673], ["O", 0.1258, 0.6089, 0.292], ["O", 0.8011, 0.7023, 0.2863], ["Ho", 0.1615, 0.426, 0.8008], ["Ho", 0.3607, 0.6764, 0.8544], ["O", 0.2877, 0.2669, 0.7516], ["O", 0.7318, 0.6206, 0.9163], ["O", 0.0664, 0.2612, 0.7862], ["Ho", 0.0815, 0.8991, 0.7914], ["O", 0.3087, 0.7243, 0.2157], ["O", 0.2556, 0.9727, 0.8919], ["Si", 0.0359, 0.0612, 0.0907], ["O", 0.0205, 0.9376, 0.006], ["Ho", 0.2044, 0.4063, 0.3254], ["Ho", 0.9173, 0.4429, 0.5832], ["O", 0.2252, 0.7661, 0.4462], ["Si", 0.285, 0.1244, 0.3845], ["O", 0.3183, 0.5299, 0.4326], ["O", 0.8151, 0.2394, 0.1811], ["O", 0.0394, 0.5477, 0.7191], ["O", 0.5672, 0.4451, 0.3834], ["Ho", 0.151, 0.6023, 0.5506], ["O", 0.3303, 0.248, 0.019], ["O", 0.9601, 0.0531, 0.2149], ["Ho", 0.9279, 0.3432, 0.0618], ["O", 0.9139, 0.7823, 0.8166], ["Ho", 0.8983, 0.7369, 0.6141], ["O", 0.5226, 0.0068, 0.1055], ["O", 0.9608, 0.5984, 0.4824], ["O", 0.731, 0.8359, 0.5945], ["O", 0.8438, 0.3859, 0.8898], ["O", 0.5626, 0.7035, 0.2424], ["Ho", 0.7155, 0.0725, 0.2002], ["Ho", 0.4259, 0.4029, 0.9995], ["Ho", 0.5326, 0.0487, 0.4335], ["Ho", 0.4228, 0.163, 0.1664], ["O", 0.1194, 0.3913, 0.5243], ["Ho", 0.8158, 0.9373, 0.907], ["O", 0.1787, 0.0689, 0.1099], ["O", 0.1514, 0.015, 0.6548], ["O", 0.1148, 0.842, 0.2564], ["O", 0.5715, 0.3198, 0.864], ["Si", 0.1948, 0.7326, 0.3035], ["Ho", 0.6569, 0.771, 0.4138], ["O", 0.7788, 0.1298, 0.397], ["Ho", 0.4778, 0.9387, 0.9095], ["O", 0.3054, 0.626, 0.6661]]}, "run_times": ["r²SCAN and HSE06 on the channel's crystal in our DFT code (4 atoms): 11 s on 16 vCPUs (Intel Xeon).", "melt, quench and vibrations of the glass with PET-MAD, 6 runs (102 atoms): 1,659 to 2,259 s each on 4 vCPUs (AMD EPYC).", "r²SCAN relaxation of the glass in our DFT code, 6 runs (102 atoms): 188 to 782 s each on 16 vCPUs (AMD EPYC, Intel Xeon).", "levels of the glass in our DFT code, once with HSE06 and twice with dielectric-dependent PBE0, 6 runs (102 atoms): 270 to 829 s each on 16 vCPUs (AMD EPYC, Intel Xeon).", "melt and quench of the insulator on the channel with PET-MAD, 10 runs (279 atoms): 706 to 2,506 s each on 16 vCPUs (AMD EPYC, Intel Xeon).", "r²SCAN relaxation of the stack in our DFT code, 10 runs (369 atoms): 533 to 1,353 s each on 16 vCPUs (AMD EPYC, Intel Xeon)."]}